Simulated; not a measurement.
{"material": "amorphous Bi₄₀Nb₁₉Te₄₁ oxide", "family": "optical oxide films and glasses", "design": {"base": "Te", "second": "Nb", "second_percent": 19, "third": "Bi", "third_percent": 40, "fourth": null, "fourth_percent": 0}, "nominal_atomic_percent": {"Bi": 13.82, "Nb": 6.56, "O": 65.46, "Te": 14.16}, "method": "One cell of this glass, which learned potentials quenched from the melt and DFT then relaxed. One cell's values scatter about the glass's. Springs kept the hot anions from pairing. So fast a quench leaves more disorder than a real glass has, and the composition may really crystallise or unmix. VASP then calculated the cells in r²SCAN+rVV10 at one k-point, without spin. A cell counts as relaxed if no force is over 0.15 eV/Å. A learned potential proposes how the ions follow a strain or a field, and directions in which it slides are pinned. That can leave one cell's modulus a fifth too high. The moduli are Voigt's averages, an upper bound. Neighbours are counted within 1.32 times the cation's usual distance to its three nearest anions, and their means are over the cations. The mean bond length averages each kind of bond's median. The formation energy is from the elements' crystals and molecules, whose runs had their own cutoff and k-meshes, with no correction. The electrons' responses are plain r²SCAN's. ε∞ and the Born charges are from our DFT code, by perturbation theory on a 3×3×3 mesh, and the ions' part of κ from its r²SCAN+rVV10 forces at one k-point. For the charges and the ions' part, our DFT code first relaxed each cell's atoms and volume again, in r²SCAN+rVV10. ε∞, the other values and any relaxed structure shown are of the cells as VASP had relaxed them. The spectrum is VASP's, of independent electrons on a 2×2×2 mesh, with the empty bands raised by HSE06's shift. Tauc's line is fitted where α is 30,000 to 200,000 per cm, and no gap is given where it ends well below the cells' lowest transitions. The index is at 633 nm, from our DFT code's ε∞, with that spectrum's dispersion.", "check_against_measurements": {"summary": "Against measurements on dense films and bulk glasses of oxides and oxynitrides, this method's mean error, and its root-mean-square error in a change, were: density 1% low and 5% (45 cases); Young's modulus 18% low and 21% (29 cases); index 1% high and 3% (34 cases); dielectric constant κ 3% low and 37% (76 cases); Tauc gap 13% low and 23% (31 cases, and 1 with no value). Over amorphous materials of all sorts, they were 1% high and 2% for 50 bond lengths, and 1% high and 13% for 53 coordination numbers. No formation energy or thermal conductivity was compared. Those cases had ε∞, the Born charges and the forces from VASP, so the index and κ with our DFT code's haven't been compared with measurements.", "properties": {"density": {"bar": "met", "least_change_taken_as_resolved": "12%"}, "Young's modulus": {"bar": "missed, with an error in a change of 21% (23% among films), against a bar of 11% and 64% for predicting no change", "least_change_taken_as_resolved": "26%"}, "refractive index": {"bar": "missed, with an error in a change of 4.1% among films, against a bar of 3.5% and 19% for predicting no change", "least_change_taken_as_resolved": "7%"}, "dielectric constant κ": {"bar": "missed, with an error in a change of 37% (45% among films), against a bar of 15% and 90% for predicting no change", "least_change_taken_as_resolved": "57%"}, "Tauc gap": {"bar": "missed, with an error in a change of 23%, against a bar of 9% and 39% for predicting no change", "least_change_taken_as_resolved": "26%"}, "mean bond length": {"bar": "missed, with an error in a change of 2.7% among films, against a bar of 2% and 22% for predicting no change", "least_change_taken_as_resolved": "4%"}, "mean coordination number": {"bar": "missed, with an error in a change of 13% (15% among films), against a bar of 10% and 69% for predicting no change", "least_change_taken_as_resolved": "17%"}}}, "atoms_in_the_cell": {"Bi": 14, "Nb": 6, "O": 64, "Te": 14}, "density_g_per_cm3": 6.653, "youngs_modulus_gpa": null, "mean_coordination": 4.882, "mean_bond_length_angstrom": 2.129, "formation_energy_ev_per_atom": -1.581, "static_dielectric_constant": 23.985, "refractive_index": 2.282, "tauc_gap_ev": 3.661, "bulk_modulus_gpa": null, "shear_modulus_gpa": null, "electronic_dielectric_constant": 4.884, "hse06_gap_between_levels_at_gamma_ev": 3.709, "failures": [], "structure_from_the_learned_potential": {"cubic_cell_side_angstrom": 11.666, "positions_angstrom": {"Bi": [[2.923, 4.337, 2.989], [5.318, 7.283, 6.208], [4.104, 0.408, 1.694], [6.338, 2.514, 9.103], [8.459, 4.291, 0.068], [9.012, 3.46, 5.866], [10.939, 1.89, 9.205], [6.691, 5.057, 3.335], [9.448, 6.967, 5.539], [1.784, 5.086, 9.673], [2.971, 0.93, 5.243], [6.446, 10.771, 10.9], [10.663, 4.04, 2.812], [4.572, 4.846, 11.557]], "Nb": [[7.236, 9.39, 4.409], [0.818, 3.319, 6.438], [11.284, 0.863, 3.628], [4.736, 3.525, 5.84], [9.884, 5.263, 8.636], [0.703, 7.069, 2.042]], "O": [[7.303, 1.176, 7.434], [2.604, 7.038, 8.716], [11.438, 10.768, 4.422], [6.415, 3.373, 4.844], [3.766, 2.687, 4.002], [5.501, 8.27, 8.566], [5.911, 0.834, 3.23], [2.536, 11.379, 7.242], [5.977, 10.67, 5.267], [11.495, 6.997, 4.477], [3.593, 8.567, 6.557], [10.724, 3.613, 7.676], [8.474, 10.65, 4.421], [9.948, 0.728, 7.525], [6.484, 4.281, 10.943], [5.373, 8.03, 4.187], [8.146, 11.101, 0.676], [2.916, 2.724, 6.429], [0.818, 1.654, 5.133], [7.702, 6.303, 1.486], [1.668, 4.75, 5.071], [4.434, 5.258, 5.226], [10.396, 9.44, 0.142], [1.252, 2.836, 10.269], [8.455, 2.126, 0.079], [1.644, 6.915, 0.587], [0.733, 1.749, 7.67], [0.672, 5.217, 2.52], [9.797, 1.801, 4.098], [11.026, 3.921, 5.229], [8.795, 5.11, 4.383], [10.001, 9.46, 7.915], [8.601, 7.969, 3.527], [8.311, 11.418, 9.625], [11.051, 6.863, 7.46], [2.259, 7.071, 3.546], [10.427, 6.914, 1.645], [7.204, 8.686, 10.865], [10.556, 0.17, 1.908], [5.05, 6.934, 11.042], [9.281, 7.004, 9.333], [6.58, 9.435, 2.511], [11.141, 3.554, 0.545], [4.807, 10.204, 0.827], [8.806, 4.063, 9.534], [0.466, 2.416, 2.68], [1.142, 9.193, 7.86], [2.486, 3.304, 1.02], [5.078, 0.643, 9.273], [8.797, 5.369, 7.004], [7.465, 3.483, 2.062], [3.155, 0.708, 11.351], [5.061, 1.403, 5.963], [4.893, 4.865, 1.98], [11.406, 5.398, 9.769], [5.994, 1.183, 0.639], [3.657, 10.013, 3.112], [7.403, 8.207, 5.924], [0.384, 11.506, 9.318], [1.641, 0.001, 2.933], [0.765, 9.048, 2.349], [5.54, 3.758, 7.506], [4.175, 3.029, 9.853], [1.514, 4.541, 7.68]], "Te": [[10.024, 11.221, 0.133], [7.58, 1.477, 1.688], [1.512, 6.631, 5.271], [10.888, 8.156, 8.886], [0.65, 11.205, 7.461], [0.927, 2.331, 0.529], [6.609, 0.814, 5.023], [8.758, 7.87, 1.618], [3.295, 1.342, 9.587], [4.801, 8.728, 2.3], [8.43, 11.298, 7.744], [6.477, 7.28, 9.849], [1.496, 9.984, 3.796], [3.032, 8.813, 8.361]]}}, "structure_relaxed_by_dft": {"cubic_cell_side_angstrom": 11.624, "positions_angstrom": {"Bi": [[2.919, 4.285, 2.987], [5.288, 7.244, 6.196], [4.07, 0.413, 1.691], [6.371, 2.595, 9.137], [8.481, 4.29, 0.113], [8.925, 3.388, 5.836], [10.887, 1.872, 9.198], [6.668, 5.038, 3.334], [9.417, 6.924, 5.517], [1.735, 5.098, 9.703], [2.972, 0.887, 5.257], [6.427, 10.761, 10.857], [10.626, 4.021, 2.914], [4.544, 4.892, 11.518]], "Nb": [[7.186, 9.325, 4.352], [0.829, 3.328, 6.465], [11.276, 0.862, 3.645], [4.748, 3.481, 5.835], [9.811, 5.227, 8.599], [0.714, 7.012, 1.965]], "O": [[7.38, 1.336, 7.461], [2.586, 7.032, 8.75], [11.373, 10.671, 4.332], [6.453, 3.319, 4.851], [3.777, 2.614, 3.998], [5.476, 8.244, 8.502], [5.863, 0.8, 3.223], [2.532, 11.333, 7.268], [5.921, 10.583, 5.241], [11.467, 6.937, 4.433], [3.532, 8.5, 6.544], [10.705, 3.622, 7.689], [8.374, 10.646, 4.345], [9.935, 0.71, 7.471], [6.481, 4.341, 10.926], [5.337, 8.005, 4.162], [8.138, 11.077, 0.683], [2.914, 2.717, 6.432], [0.794, 1.607, 5.12], [7.684, 6.253, 1.513], [1.672, 4.719, 5.049], [4.443, 5.192, 5.159], [10.366, 9.394, 0.244], [1.179, 2.835, 10.228], [8.423, 2.104, 0.058], [1.658, 6.806, 0.503], [0.734, 1.747, 7.645], [0.706, 5.191, 2.492], [9.769, 1.853, 4.041], [10.991, 3.91, 5.25], [8.776, 5.061, 4.352], [9.916, 9.441, 7.882], [8.605, 7.958, 3.482], [8.282, 11.424, 9.59], [10.975, 6.853, 7.423], [2.271, 7.024, 3.523], [10.387, 6.858, 1.607], [7.224, 8.681, 10.731], [10.508, 0.222, 1.882], [5.075, 6.994, 11.029], [9.181, 7.001, 9.255], [6.532, 9.358, 2.451], [11.053, 3.525, 0.56], [4.752, 10.145, 0.816], [8.741, 4.026, 9.501], [0.513, 2.409, 2.68], [1.128, 9.162, 7.847], [2.463, 3.324, 0.968], [5.103, 0.684, 9.252], [8.719, 5.32, 6.969], [7.461, 3.459, 2.044], [3.152, 0.705, 11.28], [5.065, 1.363, 5.966], [4.882, 4.826, 1.986], [11.308, 5.458, 9.762], [5.987, 1.17, 0.643], [3.644, 9.989, 3.103], [7.382, 8.134, 5.87], [0.353, 11.449, 9.284], [1.642, 11.612, 2.941], [0.845, 8.987, 2.274], [5.517, 3.789, 7.503], [4.168, 3.056, 9.88], [1.513, 4.589, 7.657]], "Te": [[10.017, 11.175, 0.154], [7.581, 1.463, 1.667], [1.516, 6.594, 5.231], [10.777, 8.131, 8.852], [0.644, 11.152, 7.44], [0.897, 2.338, 0.544], [6.572, 0.748, 4.974], [8.735, 7.827, 1.584], [3.327, 1.374, 9.542], [4.744, 8.692, 2.262], [8.372, 11.333, 7.714], [6.462, 7.265, 9.782], [1.487, 9.912, 3.759], [3.006, 8.79, 8.347]]}}, "notes_on_the_results": {"why_null": "Values of youngs_modulus_gpa, bulk_modulus_gpa and shear_modulus_gpa that aren't known to be sound are left out."}, "run_times": ["r²SCAN response to a field in our DFT code, 8 runs (98 to 99 atoms): 34 to 46 s each on one H100.", "r²SCAN+rVV10 relaxation in our DFT code, 4 runs (98 to 99 atoms): 90 to 225 s each on 8 vCPUs (AMD EPYC, Intel Xeon).", "r²SCAN+rVV10 force constants in our DFT code, along moves proposed by the learned potential PET-MAD-S 1.6, 4 runs (98 to 99 atoms): 184 to 285 s each on 8 vCPUs (AMD EPYC)."]}